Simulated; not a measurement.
{"material": "amorphous Al₀.₇Sr₀.₃O₁.₃₅ on 4H-SiC", "family": "amorphous insulators on GaN and silicon carbide", "design": {"channel": "4H-SiC", "host": "Al", "guest": "Sr", "share": 0.3, "nitrogen": 0}, "what": "one periodic stack of amorphous Al₀.₇Sr₀.₃O₁.₃₅ and 4H-SiC(0001), with two interfaces", "formula": "Al32Sr14C120H24O74Si120", "method": "Quenched from the melt with the learned potential PET-MAD, and partly relaxed in r²SCAN with the channel's inner planes held. The barriers use this stack's line-up, HSE06 edges for the channel, and dielectric-dependent PBE0 edges for the vibrating glass. The channel is two mirrored halves, whose backs are capped with hydrogen and face each other across a gap.", "check_against_measurements": {"summary": "Barriers for holes were compared with 18 photoemission values from three groups, mostly of simple oxides on GaN. A change of insulator within one group's values was 0.63 eV off, against 1.03 eV for predicting no change, but among the metal oxides alone it was hardly better than predicting no change. Barriers for electrons failed the same check (1.6 eV off, no better than no change), and oxynitrides, the interface's own dipole and the other properties are unchecked.", "properties": {"barrier for holes": {"bar": "missed, with an error in a change of 0.63 eV, where 0.5 was allowed and predicting no change gives 1.03", "least_change_taken_as_resolved": "0.65 eV"}}, "failed": {"barrier for electrons": "an error in a change of 1.63 eV, against a bar of 0.50 and 1.60 for predicting no change"}}, "known_limit": "Against 12 measured cases on GaN and SiC, ten of this method's conduction edges were within about 0.8 eV, as often high as low. MgO's was about 3 eV too low, and that of an oxide of Al and Ti 1.5 eV too high. So a change in the barrier for electrons between insulators was no better than predicting none.", "caveats": ["By our own rule, a cell is partly crystallised if its cations' strongest Bragg peak is over half a perfect crystal's. Glassy ones have 0.15 to 0.4 of it, and some lie between.", "The hybrid's gaps of these glasses can miss those of real films by about 2 eV either way. Silica's is 9.9 eV against a measured 8.9 (Afanas'ev and Stesmans, 2000), and MgO's barriers on GaN are 2.3 eV for holes and 0.1 for electrons, against a measured 1.2 and 2.8 (Supardan and colleagues, 2019)."], "against_photoemission": "This very pair wasn't compared. In the check's Al₂O₃ on 4H-SiC, the insulator's conduction edge over the channel's valence edge is 0.82 eV below one group's measured value, and the barrier for holes is 0.71 eV above one group's measured value. This design may miss by another amount.", "quench_ps": 13.8, "partly_crystallised": false, "strongest_bragg_peak_of_the_cations": 0.268, "barriers_ev": {"electrons": 1.442, "holes": 2.029}, "r2scan_gap_at_one_k_point_ev": 2.63, "largest_force_left_ev_angstrom": 0.052, "structure_from_learned_potential": {"lattice_angstrom": [[9.228, 5.328, 0.0], [-9.228, 5.328, 0.0], [0.0, 0.0, 45.925]], "sites_fractional": [["Si", 0.9947, 0.4987, 0.5966], ["Si", 0.1627, 0.8358, 0.5997], ["Si", 0.9948, 0.996, 0.5988], ["Si", 0.1659, 0.3336, 0.5957], ["Si", 0.3291, 0.6649, 0.5968], ["Si", 0.3335, 0.1683, 0.5974], ["Si", 0.5001, 0.5013, 0.5961], ["Si", 0.6602, 0.83, 0.5966], ["Si", 0.4975, 0.9969, 0.5975], ["Si", 0.6625, 0.3296, 0.5951], ["Si", 0.8295, 0.6637, 0.5959], ["Si", 0.8311, 0.1634, 0.5981], ["C", 0.1627, 0.6676, 0.5846], ["C", 0.3315, 0.9999, 0.5847], ["C", 0.1629, 0.1629, 0.5841], ["C", 0.3324, 0.5007, 0.5826], ["C", 0.4955, 0.8315, 0.5827], ["C", 0.4977, 0.3329, 0.5825], ["C", 0.6652, 0.6667, 0.5829], ["C", 0.8307, 0.9972, 0.584], ["C", 0.6645, 0.1629, 0.5836], ["C", 0.8299, 0.4977, 0.5821], ["C", 0.9974, 0.8328, 0.5841], ["C", 0.9974, 0.3324, 0.5838], ["Si", 0.166, 0.6673, 0.5425], ["Si", 0.3329, 0.9998, 0.5426], ["Si", 0.1657, 0.1654, 0.5423], ["Si", 0.3333, 0.5004, 0.5417], ["Si", 0.4991, 0.8331, 0.5418], ["Si", 0.4993, 0.3332, 0.5416], ["Si", 0.6664, 0.6667, 0.5417], ["Si", 0.8332, 0.9995, 0.5423], ["Si", 0.6663, 0.1655, 0.5421], ["Si", 0.8329, 0.4997, 0.5414], ["Si", 0.9998, 0.8337, 0.5424], ["Si", 0.9993, 0.3331, 0.5422], ["C", 0.1667, 0.5, 0.5283], ["C", 0.3333, 0.8333, 0.5283], ["C", 0.1667, 1.0, 0.5283], ["C", 0.3333, 0.3333, 0.5283], ["C", 0.5, 0.6667, 0.5283], ["C", 0.5, 0.1667, 0.5283], ["C", 0.6667, 0.5, 0.5283], ["C", 0.8333, 0.8333, 0.5283], ["C", 0.6667, 1.0, 0.5283], ["C", 0.8333, 0.3333, 0.5283], ["C", 0.0, 0.6667, 0.5283], ["C", 0.0, 0.1667, 0.5283], ["Si", 0.1667, 0.5, 0.4871], ["Si", 0.3333, 0.8333, 0.4871], ["Si", 0.1667, 1.0, 0.4871], ["Si", 0.3333, 0.3333, 0.4871], ["Si", 0.5, 0.6667, 0.4871], ["Si", 0.5, 0.1667, 0.4871], ["Si", 0.6667, 0.5, 0.4871], ["Si", 0.8333, 0.8333, 0.4871], ["Si", 0.6667, 1.0, 0.4871], ["Si", 0.8333, 0.3333, 0.4871], ["Si", 0.0, 0.6667, 0.4871], ["Si", 0.0, 0.1667, 0.4871], ["C", 0.1667, 0.6667, 0.4733], ["C", 0.3333, 0.0, 0.4733], ["C", 0.1667, 0.1667, 0.4733], ["C", 0.3333, 0.5, 0.4733], ["C", 0.5, 0.8333, 0.4733], ["C", 0.5, 0.3333, 0.4733], ["C", 0.6667, 0.6667, 0.4733], ["C", 0.8333, 0.0, 0.4733], ["C", 0.6667, 0.1667, 0.4733], ["C", 0.8333, 0.5, 0.4733], ["C", 0.0, 0.8333, 0.4733], ["C", 0.0, 0.3333, 0.4733], ["Si", 0.1667, 0.6667, 0.4322], ["Si", 0.3333, 0.0, 0.4322], ["Si", 0.1667, 0.1667, 0.4322], ["Si", 0.3333, 0.5, 0.4322], ["Si", 0.5, 0.8333, 0.4322], ["Si", 0.5, 0.3333, 0.4322], ["Si", 0.6667, 0.6667, 0.4322], ["Si", 0.8333, 0.0, 0.4322], ["Si", 0.6667, 0.1667, 0.4322], ["Si", 0.8333, 0.5, 0.4322], ["Si", 0.0, 0.8333, 0.4322], ["Si", 0.0, 0.3333, 0.4322], ["C", 1.0, 0.5, 0.4187], ["C", 0.1667, 0.8333, 0.4187], ["C", 0.0, 0.0, 0.4187], ["C", 0.1667, 0.3333, 0.4187], ["C", 0.3333, 0.6667, 0.4187], ["C", 0.3333, 0.1667, 0.4187], ["C", 0.5, 0.5, 0.4187], ["C", 0.6667, 0.8333, 0.4187], ["C", 0.5, 1.0, 0.4187], ["C", 0.6667, 0.3333, 0.4187], ["C", 0.8333, 0.6667, 0.4187], ["C", 0.8333, 0.1667, 0.4187], ["Si", 1.0, 0.5, 0.3774], ["Si", 0.1667, 0.8333, 0.3774], ["Si", 0.0, 0.0, 0.3774], ["Si", 0.1667, 0.3333, 0.3774], ["Si", 0.3333, 0.6667, 0.3774], ["Si", 0.3333, 0.1667, 0.3774], ["Si", 0.5, 0.5, 0.3774], ["Si", 0.6667, 0.8333, 0.3774], ["Si", 0.5, 1.0, 0.3774], ["Si", 0.6667, 0.3333, 0.3774], ["Si", 0.8333, 0.6667, 0.3774], ["Si", 0.8333, 0.1667, 0.3774], ["C", 0.1667, 0.6667, 0.3637], ["C", 0.3333, 0.0, 0.3637], ["C", 0.1667, 0.1667, 0.3637], ["C", 0.3333, 0.5, 0.3637], ["C", 0.5, 0.8333, 0.3637], ["C", 0.5, 0.3333, 0.3637], ["C", 0.6667, 0.6667, 0.3637], ["C", 0.8333, 0.0, 0.3637], ["C", 0.6667, 0.1667, 0.3637], ["C", 0.8333, 0.5, 0.3637], ["C", 0.0, 0.8333, 0.3637], ["C", 0.0, 0.3333, 0.3637], ["H", 0.1667, 0.6667, 0.3404], ["H", 0.3333, 0.0, 0.3404], ["H", 0.1667, 0.1667, 0.3404], ["H", 0.3333, 0.5, 0.3404], ["H", 0.5, 0.8333, 0.3404], ["H", 0.5, 0.3333, 0.3404], ["H", 0.6667, 0.6667, 0.3404], ["H", 0.8333, 0.0, 0.3404], ["H", 0.6667, 0.1667, 0.3404], ["H", 0.8333, 0.5, 0.3404], ["H", 0.0, 0.8333, 0.3404], ["H", 0.0, 0.3333, 0.3404], ["Si", 0.004, 0.5037, 1.0], ["Si", 0.1659, 0.8389, 0.0008], ["Si", 0.0057, 0.0077, 0.0018], ["Si", 0.1746, 0.3382, 0.9998], ["Si", 0.3401, 0.6715, 0.9993], ["Si", 0.3416, 0.1698, 0.9996], ["Si", 0.5069, 0.5089, 0.998], ["Si", 0.6696, 0.8426, 0.001], ["Si", 0.4985, 0.0013, 0.0019], ["Si", 0.6742, 0.3369, 0.998], ["Si", 0.8355, 0.6764, 0.9992], ["Si", 0.8375, 0.169, 0.0014], ["C", 0.1712, 0.6716, 0.0122], ["C", 0.3335, 0.0029, 0.0148], ["C", 0.1745, 0.1723, 0.0136], ["C", 0.339, 0.505, 0.013], ["C", 0.5016, 0.8362, 0.0146], ["C", 0.5073, 0.3402, 0.0115], ["C", 0.6688, 0.6728, 0.0131], ["C", 0.8376, 0.0046, 0.0146], ["C", 0.6695, 0.1698, 0.0135], ["C", 0.8367, 0.5063, 0.0124], ["C", 0.0008, 0.8377, 0.0143], ["C", 0.0052, 0.3369, 0.0136], ["Si", 0.1676, 0.6675, 0.0545], ["Si", 0.3329, 0.0005, 0.0554], ["Si", 0.1683, 0.1678, 0.0549], ["Si", 0.3346, 0.5009, 0.0545], ["Si", 0.4999, 0.8332, 0.0553], ["Si", 0.5016, 0.3349, 0.054], ["Si", 0.6667, 0.6672, 0.0546], ["Si", 0.8338, 0.0006, 0.0555], ["Si", 0.6672, 0.1676, 0.0549], ["Si", 0.8335, 0.501, 0.0543], ["Si", 0.9999, 0.8337, 0.0552], ["Si", 0.001, 0.3339, 0.0549], ["C", 0.1667, 0.5, 0.0684], ["C", 0.3333, 0.8333, 0.0684], ["C", 0.1667, 1.0, 0.0684], ["C", 0.3333, 0.3333, 0.0684], ["C", 0.5, 0.6667, 0.0684], ["C", 0.5, 0.1667, 0.0684], ["C", 0.6667, 0.5, 0.0684], ["C", 0.8333, 0.8333, 0.0684], ["C", 0.6667, 1.0, 0.0684], ["C", 0.8333, 0.3333, 0.0684], ["C", 0.0, 0.6667, 0.0684], ["C", 0.0, 0.1667, 0.0684], ["Si", 0.1667, 0.5, 0.1097], ["Si", 0.3333, 0.8333, 0.1097], ["Si", 0.1667, 1.0, 0.1097], ["Si", 0.3333, 0.3333, 0.1097], ["Si", 0.5, 0.6667, 0.1097], ["Si", 0.5, 0.1667, 0.1097], ["Si", 0.6667, 0.5, 0.1097], ["Si", 0.8333, 0.8333, 0.1097], ["Si", 0.6667, 1.0, 0.1097], ["Si", 0.8333, 0.3333, 0.1097], ["Si", 0.0, 0.6667, 0.1097], ["Si", 0.0, 0.1667, 0.1097], ["C", 0.1667, 0.6667, 0.1234], ["C", 0.3333, 0.0, 0.1234], ["C", 0.1667, 0.1667, 0.1234], ["C", 0.3333, 0.5, 0.1234], ["C", 0.5, 0.8333, 0.1234], ["C", 0.5, 0.3333, 0.1234], ["C", 0.6667, 0.6667, 0.1234], ["C", 0.8333, 0.0, 0.1234], ["C", 0.6667, 0.1667, 0.1234], ["C", 0.8333, 0.5, 0.1234], ["C", 0.0, 0.8333, 0.1234], ["C", 0.0, 0.3333, 0.1234], ["Si", 0.1667, 0.6667, 0.1645], ["Si", 0.3333, 0.0, 0.1645], ["Si", 0.1667, 0.1667, 0.1645], ["Si", 0.3333, 0.5, 0.1645], ["Si", 0.5, 0.8333, 0.1645], ["Si", 0.5, 0.3333, 0.1645], ["Si", 0.6667, 0.6667, 0.1645], ["Si", 0.8333, 0.0, 0.1645], ["Si", 0.6667, 0.1667, 0.1645], ["Si", 0.8333, 0.5, 0.1645], ["Si", 0.0, 0.8333, 0.1645], ["Si", 0.0, 0.3333, 0.1645], ["C", 1.0, 0.5, 0.1781], ["C", 0.1667, 0.8333, 0.1781], ["C", 0.0, 0.0, 0.1781], ["C", 0.1667, 0.3333, 0.1781], ["C", 0.3333, 0.6667, 0.1781], ["C", 0.3333, 0.1667, 0.1781], ["C", 0.5, 0.5, 0.1781], ["C", 0.6667, 0.8333, 0.1781], ["C", 0.5, 1.0, 0.1781], ["C", 0.6667, 0.3333, 0.1781], ["C", 0.8333, 0.6667, 0.1781], ["C", 0.8333, 0.1667, 0.1781], ["Si", 1.0, 0.5, 0.2193], ["Si", 0.1667, 0.8333, 0.2193], ["Si", 0.0, 0.0, 0.2193], ["Si", 0.1667, 0.3333, 0.2193], ["Si", 0.3333, 0.6667, 0.2193], ["Si", 0.3333, 0.1667, 0.2193], ["Si", 0.5, 0.5, 0.2193], ["Si", 0.6667, 0.8333, 0.2193], ["Si", 0.5, 1.0, 0.2193], ["Si", 0.6667, 0.3333, 0.2193], ["Si", 0.8333, 0.6667, 0.2193], ["Si", 0.8333, 0.1667, 0.2193], ["C", 0.1667, 0.6667, 0.233], ["C", 0.3333, 0.0, 0.233], ["C", 0.1667, 0.1667, 0.233], ["C", 0.3333, 0.5, 0.233], ["C", 0.5, 0.8333, 0.233], ["C", 0.5, 0.3333, 0.233], ["C", 0.6667, 0.6667, 0.233], ["C", 0.8333, 0.0, 0.233], ["C", 0.6667, 0.1667, 0.233], ["C", 0.8333, 0.5, 0.233], ["C", 0.0, 0.8333, 0.233], ["C", 0.0, 0.3333, 0.233], ["H", 0.1667, 0.6667, 0.2563], ["H", 0.3333, 0.0, 0.2563], ["H", 0.1667, 0.1667, 0.2563], ["H", 0.3333, 0.5, 0.2563], ["H", 0.5, 0.8333, 0.2563], ["H", 0.5, 0.3333, 0.2563], ["H", 0.6667, 0.6667, 0.2563], ["H", 0.8333, 0.0, 0.2563], ["H", 0.6667, 0.1667, 0.2563], ["H", 0.8333, 0.5, 0.2563], ["H", 0.0, 0.8333, 0.2563], ["H", 0.0, 0.3333, 0.2563], ["O", 0.1556, 0.8518, 0.635], ["Al", 0.339, 0.3457, 0.6461], ["O", 0.1521, 0.8507, 0.9649], ["O", 0.6578, 0.0033, 0.9219], ["O", 0.4953, 0.8803, 0.7572], ["O", 0.4276, 0.5423, 0.8616], ["O", 0.894, 0.7692, 0.8555], ["O", 0.6685, 0.3326, 0.6309], ["O", 0.8233, 0.6183, 0.7382], ["O", 0.4175, 0.7262, 0.8139], ["O", 0.0216, 0.5233, 0.7145], ["O", 0.837, 0.869, 0.9242], ["O", 0.2635, 0.2287, 0.789], ["Al", 0.1674, 0.1952, 0.9383], ["Sr", 0.2757, 0.8681, 0.7932], ["Al", 0.8199, 0.0158, 0.9391], ["O", 0.2357, 0.4754, 0.7722], ["O", 0.6379, 0.8192, 0.632], ["Al", 0.6532, 0.8711, 0.7709], ["O", 0.6152, 0.0709, 0.7104], ["O", 0.1958, 0.3423, 0.9641], ["Sr", 0.7725, 0.3488, 0.8601], ["O", 0.7838, 0.5207, 0.821], ["O", 0.4968, 0.9833, 0.6337], ["Al", 0.6452, 0.9077, 0.708], ["Al", 0.8847, 0.1303, 0.8097], ["Al", 0.8152, 0.4886, 0.646], ["Sr", 0.2028, 0.5137, 0.8233], ["Sr", 0.1347, 0.4839, 0.6677], ["O", 0.3584, 0.8794, 0.9213], ["O", 0.5901, 0.6745, 0.7204], ["Al", 0.5452, 0.8829, 0.8288], ["Al", 0.42, 0.1441, 0.8463], ["O", 0.8999, 0.3508, 0.9118], ["Al", 0.5449, 0.0625, 0.7457], ["O", 0.2405, 0.0243, 0.8333], ["O", 0.1232, 0.3155, 0.8711], ["Sr", 0.3512, 0.6315, 0.7335], ["O", 0.139, 0.2155, 0.7331], ["Al", 0.0699, 0.9015, 0.6619], ["O", 0.8216, 0.6458, 0.6315], ["Al", 0.4989, 0.8615, 0.9416], ["O", 0.8415, 0.1705, 0.9649], ["Al", 0.4536, 0.6805, 0.8858], ["O", 0.0089, 0.0199, 0.9659], ["O", 0.9967, 0.488, 0.9645], ["Sr", 0.0588, 0.0119, 0.8727], ["Al", 0.9048, 0.592, 0.7062], ["O", 0.353, 0.1587, 0.9639], ["Al", 0.1347, 0.0565, 0.8065], ["O", 0.4085, 0.0979, 0.7572], ["Al", 0.8532, 0.3311, 0.9481], ["Sr", 0.8847, 0.4862, 0.7772], ["O", 0.181, 0.0404, 0.9247], ["Al", 0.4353, 0.2526, 0.7767], ["O", 0.1589, 0.0462, 0.6865], ["O", 0.6873, 0.2011, 0.7666], ["O", 0.5228, 0.2554, 0.8125], ["O", 0.0816, 0.9229, 0.7807], ["Al", 0.3056, 0.9833, 0.9436], ["Sr", 0.9776, 0.9159, 0.735], ["O", 0.5426, 0.8563, 0.8681], ["O", 0.8155, 0.2511, 0.8182], ["Al", 0.1698, 0.2098, 0.6963], ["Al", 0.8729, 0.6729, 0.8884], ["O", 0.9568, 0.5807, 0.8716], ["Al", 0.1626, 0.2913, 0.7677], ["O", 0.7661, 0.4664, 0.6823], ["O", 0.6948, 0.3304, 0.962], ["O", 0.7628, 0.962, 0.7405], ["O", 0.3577, 0.6733, 0.963], ["O", 0.0079, 0.0865, 0.8256], ["Al", 0.365, 0.5295, 0.938], ["O", 0.9849, 0.9877, 0.6363], ["O", 0.7076, 0.9653, 0.8056], ["Sr", 0.5266, 0.3128, 0.9181], ["O", 0.2897, 0.5719, 0.9057], ["Al", 0.6935, 0.6895, 0.9354], ["O", 0.333, 0.672, 0.6329], ["O", 0.3803, 0.2639, 0.8677], ["O", 0.8369, 0.7057, 0.9637], ["O", 0.0191, 0.219, 0.6815], ["Sr", 0.5243, 0.1686, 0.6703], ["Al", 0.6513, 0.601, 0.7478], ["Sr", 0.8902, 0.2253, 0.7283], ["O", 0.3446, 0.1912, 0.6333], ["O", 0.4951, 0.4954, 0.6319], ["Al", 0.6385, 0.1762, 0.8036], ["O", 0.5432, 0.4282, 0.7639], ["Al", 0.8997, 0.0758, 0.6584], ["O", 0.4819, 0.7987, 0.6859], ["Sr", 0.1183, 0.6342, 0.9188], ["O", 0.8351, 0.1542, 0.6334], ["O", 0.8077, 0.1336, 0.8728], ["Sr", 0.6739, 0.6724, 0.6712], ["Al", 0.9653, 0.2484, 0.8924], ["O", 0.6635, 0.7155, 0.777], ["O", 0.5379, 0.703, 0.9213], ["O", 0.3251, 0.3642, 0.683], ["Al", 0.0005, 0.8747, 0.9411], ["O", 0.9654, 0.7592, 0.6868], ["O", 0.98, 0.2174, 0.778], ["Al", 0.4875, 0.8234, 0.6485], ["O", 0.3192, 0.353, 0.9184], ["O", 0.7075, 0.5729, 0.9082], ["Al", 0.3069, 0.3735, 0.8787], ["O", 0.4724, 0.9833, 0.9668], ["Sr", 0.5772, 0.5494, 0.8173], ["Al", 0.627, 0.034, 0.8853], ["O", 0.9752, 0.4957, 0.6327], ["O", 0.9954, 0.1518, 0.9204], ["O", 0.5174, 0.5289, 0.9615], ["O", 0.541, 0.1398, 0.8771], ["O", 0.0765, 0.649, 0.8135], ["O", 0.6684, 0.8667, 0.9655], ["O", 0.0106, 0.7755, 0.9123], ["Al", 0.9467, 0.6543, 0.8362], ["O", 0.7847, 0.943, 0.6828], ["O", 0.5063, 0.0244, 0.824], ["O", 0.1839, 0.3413, 0.6311]]}, "structure_after_r2scan": {"lattice_angstrom": [[9.228, 5.328, 0.0], [-9.228, 5.328, 0.0], [0.0, 0.0, 45.925]], "sites_fractional": [["Si", 0.9951, 0.4974, 0.5964], ["Si", 0.1625, 0.8335, 0.5992], ["Si", 0.9951, 0.9943, 0.5982], ["Si", 0.166, 0.3322, 0.5955], ["Si", 0.3294, 0.664, 0.5968], ["Si", 0.3334, 0.1664, 0.597], ["Si", 0.4994, 0.4993, 0.5961], ["Si", 0.6603, 0.8287, 0.5963], ["Si", 0.4978, 0.9962, 0.5977], ["Si", 0.6627, 0.3287, 0.5948], ["Si", 0.8294, 0.6622, 0.5959], ["Si", 0.8321, 0.1628, 0.5978], ["C", 0.1631, 0.6662, 0.5844], ["C", 0.3316, 0.9982, 0.5846], ["C", 0.1629, 0.1618, 0.5838], ["C", 0.3323, 0.4997, 0.5825], ["C", 0.4956, 0.8309, 0.5826], ["C", 0.4978, 0.3317, 0.5822], ["C", 0.6649, 0.6652, 0.5828], ["C", 0.8307, 0.996, 0.5838], ["C", 0.6648, 0.1621, 0.5836], ["C", 0.8303, 0.4968, 0.5819], ["C", 0.9971, 0.831, 0.5838], ["C", 0.998, 0.3316, 0.5835], ["Si", 0.1661, 0.667, 0.5426], ["Si", 0.333, 0.9995, 0.5427], ["Si", 0.1656, 0.1651, 0.5423], ["Si", 0.3334, 0.5004, 0.5418], ["Si", 0.499, 0.833, 0.5419], ["Si", 0.4994, 0.333, 0.5416], ["Si", 0.6663, 0.6663, 0.5418], ["Si", 0.8331, 0.9992, 0.5424], ["Si", 0.6662, 0.1652, 0.5422], ["Si", 0.833, 0.4995, 0.5414], ["Si", 0.9997, 0.8333, 0.5424], ["Si", 0.9995, 0.333, 0.5421], ["C", 0.1667, 0.5, 0.5283], ["C", 0.3333, 0.8333, 0.5283], ["C", 0.1667, 1.0, 0.5283], ["C", 0.3333, 0.3333, 0.5283], ["C", 0.5, 0.6667, 0.5283], ["C", 0.5, 0.1667, 0.5283], ["C", 0.6667, 0.5, 0.5283], ["C", 0.8333, 0.8333, 0.5283], ["C", 0.6667, 1.0, 0.5283], ["C", 0.8333, 0.3333, 0.5283], ["C", 0.0, 0.6667, 0.5283], ["C", 0.0, 0.1667, 0.5283], ["Si", 0.1667, 0.5, 0.4871], ["Si", 0.3333, 0.8333, 0.4871], ["Si", 0.1667, 1.0, 0.4871], ["Si", 0.3333, 0.3333, 0.4871], ["Si", 0.5, 0.6667, 0.4871], ["Si", 0.5, 0.1667, 0.4871], ["Si", 0.6667, 0.5, 0.4871], ["Si", 0.8333, 0.8333, 0.4871], ["Si", 0.6667, 1.0, 0.4871], ["Si", 0.8333, 0.3333, 0.4871], ["Si", 0.0, 0.6667, 0.4871], ["Si", 0.0, 0.1667, 0.4871], ["C", 0.1667, 0.6667, 0.4733], ["C", 0.3333, 0.0, 0.4733], ["C", 0.1667, 0.1667, 0.4733], ["C", 0.3333, 0.5, 0.4733], ["C", 0.5, 0.8333, 0.4733], ["C", 0.5, 0.3333, 0.4733], ["C", 0.6667, 0.6667, 0.4733], ["C", 0.8333, 0.0, 0.4733], ["C", 0.6667, 0.1667, 0.4733], ["C", 0.8333, 0.5, 0.4733], ["C", 0.0, 0.8333, 0.4733], ["C", 0.0, 0.3333, 0.4733], ["Si", 0.1667, 0.6667, 0.4322], ["Si", 0.3333, 0.0, 0.4322], ["Si", 0.1667, 0.1667, 0.4322], ["Si", 0.3333, 0.5, 0.4322], ["Si", 0.5, 0.8333, 0.4322], ["Si", 0.5, 0.3333, 0.4322], ["Si", 0.6667, 0.6667, 0.4322], ["Si", 0.8333, 0.0, 0.4322], ["Si", 0.6667, 0.1667, 0.4322], ["Si", 0.8333, 0.5, 0.4322], ["Si", 0.0, 0.8333, 0.4322], ["Si", 0.0, 0.3333, 0.4322], ["C", 1.0, 0.5, 0.4187], ["C", 0.1667, 0.8333, 0.4187], ["C", 0.0, 0.0, 0.4187], ["C", 0.1667, 0.3333, 0.4187], ["C", 0.3333, 0.6667, 0.4187], ["C", 0.3333, 0.1667, 0.4187], ["C", 0.5, 0.5, 0.4187], ["C", 0.6667, 0.8333, 0.4187], ["C", 0.5, 1.0, 0.4187], ["C", 0.6667, 0.3333, 0.4187], ["C", 0.8333, 0.6667, 0.4187], ["C", 0.8333, 0.1667, 0.4187], ["Si", 1.0, 0.5, 0.3774], ["Si", 0.1667, 0.8333, 0.3774], ["Si", 0.0, 0.0, 0.3774], ["Si", 0.1667, 0.3333, 0.3774], ["Si", 0.3333, 0.6667, 0.3774], ["Si", 0.3333, 0.1667, 0.3774], ["Si", 0.5, 0.5, 0.3774], ["Si", 0.6667, 0.8333, 0.3774], ["Si", 0.5, 1.0, 0.3774], ["Si", 0.6667, 0.3333, 0.3774], ["Si", 0.8333, 0.6667, 0.3774], ["Si", 0.8333, 0.1667, 0.3774], ["C", 0.1667, 0.6667, 0.3637], ["C", 0.3333, 0.0, 0.3637], ["C", 0.1667, 0.1667, 0.3637], ["C", 0.3333, 0.5, 0.3637], ["C", 0.5, 0.8333, 0.3637], ["C", 0.5, 0.3333, 0.3637], ["C", 0.6667, 0.6667, 0.3637], ["C", 0.8333, 0.0, 0.3637], ["C", 0.6667, 0.1667, 0.3637], ["C", 0.8333, 0.5, 0.3637], ["C", 0.0, 0.8333, 0.3637], ["C", 0.0, 0.3333, 0.3637], ["H", 0.1667, 0.6667, 0.3404], ["H", 0.3333, 0.0, 0.3404], ["H", 0.1667, 0.1667, 0.3404], ["H", 0.3333, 0.5, 0.3404], ["H", 0.5, 0.8333, 0.3404], ["H", 0.5, 0.3333, 0.3404], ["H", 0.6667, 0.6667, 0.3404], ["H", 0.8333, 0.0, 0.3404], ["H", 0.6667, 0.1667, 0.3404], ["H", 0.8333, 0.5, 0.3404], ["H", 0.0, 0.8333, 0.3404], ["H", 0.0, 0.3333, 0.3404], ["Si", 0.0021, 0.5005, 0.9996], ["Si", 0.1641, 0.8351, 0.0009], ["Si", 0.0043, 0.0044, 0.0017], ["Si", 0.1728, 0.3355, 0.9997], ["Si", 0.3386, 0.6683, 0.9992], ["Si", 0.3394, 0.1666, 0.9995], ["Si", 0.5052, 0.505, 0.9982], ["Si", 0.6679, 0.8395, 0.0009], ["Si", 0.4967, 0.9983, 0.0015], ["Si", 0.6726, 0.3336, 0.998], ["Si", 0.834, 0.673, 0.9993], ["Si", 0.8356, 0.1655, 0.0011], ["C", 0.1696, 0.6683, 0.0122], ["C", 0.3322, 0.0001, 0.0147], ["C", 0.1728, 0.1697, 0.0137], ["C", 0.3374, 0.5022, 0.0131], ["C", 0.5003, 0.8339, 0.0145], ["C", 0.5057, 0.3368, 0.0115], ["C", 0.6674, 0.6701, 0.0132], ["C", 0.8364, 0.0018, 0.0145], ["C", 0.6678, 0.1666, 0.0134], ["C", 0.8353, 0.5036, 0.0124], ["C", 0.9996, 0.8349, 0.0144], ["C", 0.0034, 0.3341, 0.0134], ["Si", 0.1673, 0.6668, 0.0543], ["Si", 0.3327, 1.0, 0.0552], ["Si", 0.1681, 0.1673, 0.0548], ["Si", 0.3343, 0.5005, 0.0544], ["Si", 0.4996, 0.8328, 0.0551], ["Si", 0.5013, 0.3342, 0.0539], ["Si", 0.6664, 0.6669, 0.0545], ["Si", 0.8337, 0.0002, 0.0553], ["Si", 0.6667, 0.1668, 0.0547], ["Si", 0.8332, 0.5006, 0.0541], ["Si", 0.9996, 0.8333, 0.0551], ["Si", 0.0008, 0.3333, 0.0547], ["C", 0.1667, 0.5, 0.0684], ["C", 0.3333, 0.8333, 0.0684], ["C", 0.1667, 1.0, 0.0684], ["C", 0.3333, 0.3333, 0.0684], ["C", 0.5, 0.6667, 0.0684], ["C", 0.5, 0.1667, 0.0684], ["C", 0.6667, 0.5, 0.0684], ["C", 0.8333, 0.8333, 0.0684], ["C", 0.6667, 1.0, 0.0684], ["C", 0.8333, 0.3333, 0.0684], ["C", 0.0, 0.6667, 0.0684], ["C", 0.0, 0.1667, 0.0684], ["Si", 0.1667, 0.5, 0.1097], ["Si", 0.3333, 0.8333, 0.1097], ["Si", 0.1667, 1.0, 0.1097], ["Si", 0.3333, 0.3333, 0.1097], ["Si", 0.5, 0.6667, 0.1097], ["Si", 0.5, 0.1667, 0.1097], ["Si", 0.6667, 0.5, 0.1097], ["Si", 0.8333, 0.8333, 0.1097], ["Si", 0.6667, 1.0, 0.1097], ["Si", 0.8333, 0.3333, 0.1097], ["Si", 0.0, 0.6667, 0.1097], ["Si", 0.0, 0.1667, 0.1097], ["C", 0.1667, 0.6667, 0.1234], ["C", 0.3333, 0.0, 0.1234], ["C", 0.1667, 0.1667, 0.1234], ["C", 0.3333, 0.5, 0.1234], ["C", 0.5, 0.8333, 0.1234], ["C", 0.5, 0.3333, 0.1234], ["C", 0.6667, 0.6667, 0.1234], ["C", 0.8333, 0.0, 0.1234], ["C", 0.6667, 0.1667, 0.1234], ["C", 0.8333, 0.5, 0.1234], ["C", 0.0, 0.8333, 0.1234], ["C", 0.0, 0.3333, 0.1234], ["Si", 0.1667, 0.6667, 0.1645], ["Si", 0.3333, 0.0, 0.1645], ["Si", 0.1667, 0.1667, 0.1645], ["Si", 0.3333, 0.5, 0.1645], ["Si", 0.5, 0.8333, 0.1645], ["Si", 0.5, 0.3333, 0.1645], ["Si", 0.6667, 0.6667, 0.1645], ["Si", 0.8333, 0.0, 0.1645], ["Si", 0.6667, 0.1667, 0.1645], ["Si", 0.8333, 0.5, 0.1645], ["Si", 0.0, 0.8333, 0.1645], ["Si", 0.0, 0.3333, 0.1645], ["C", 1.0, 0.5, 0.1781], ["C", 0.1667, 0.8333, 0.1781], ["C", 0.0, 0.0, 0.1781], ["C", 0.1667, 0.3333, 0.1781], ["C", 0.3333, 0.6667, 0.1781], ["C", 0.3333, 0.1667, 0.1781], ["C", 0.5, 0.5, 0.1781], ["C", 0.6667, 0.8333, 0.1781], ["C", 0.5, 1.0, 0.1781], ["C", 0.6667, 0.3333, 0.1781], ["C", 0.8333, 0.6667, 0.1781], ["C", 0.8333, 0.1667, 0.1781], ["Si", 1.0, 0.5, 0.2193], ["Si", 0.1667, 0.8333, 0.2193], ["Si", 0.0, 0.0, 0.2193], ["Si", 0.1667, 0.3333, 0.2193], ["Si", 0.3333, 0.6667, 0.2193], ["Si", 0.3333, 0.1667, 0.2193], ["Si", 0.5, 0.5, 0.2193], ["Si", 0.6667, 0.8333, 0.2193], ["Si", 0.5, 1.0, 0.2193], ["Si", 0.6667, 0.3333, 0.2193], ["Si", 0.8333, 0.6667, 0.2193], ["Si", 0.8333, 0.1667, 0.2193], ["C", 0.1667, 0.6667, 0.233], ["C", 0.3333, 0.0, 0.233], ["C", 0.1667, 0.1667, 0.233], ["C", 0.3333, 0.5, 0.233], ["C", 0.5, 0.8333, 0.233], ["C", 0.5, 0.3333, 0.233], ["C", 0.6667, 0.6667, 0.233], ["C", 0.8333, 0.0, 0.233], ["C", 0.6667, 0.1667, 0.233], ["C", 0.8333, 0.5, 0.233], ["C", 0.0, 0.8333, 0.233], ["C", 0.0, 0.3333, 0.233], ["H", 0.1667, 0.6667, 0.2563], ["H", 0.3333, 0.0, 0.2563], ["H", 0.1667, 0.1667, 0.2563], ["H", 0.3333, 0.5, 0.2563], ["H", 0.5, 0.8333, 0.2563], ["H", 0.5, 0.3333, 0.2563], ["H", 0.6667, 0.6667, 0.2563], ["H", 0.8333, 0.0, 0.2563], ["H", 0.6667, 0.1667, 0.2563], ["H", 0.8333, 0.5, 0.2563], ["H", 0.0, 0.8333, 0.2563], ["H", 0.0, 0.3333, 0.2563], ["O", 0.1535, 0.8449, 0.6345], ["Al", 0.3367, 0.3395, 0.646], ["O", 0.1486, 0.8442, 0.9651], ["O", 0.6528, 0.9922, 0.9215], ["O", 0.4946, 0.8685, 0.7562], ["O", 0.428, 0.5258, 0.8626], ["O", 0.8948, 0.7573, 0.8554], ["O", 0.6692, 0.3327, 0.6304], ["O", 0.8286, 0.6006, 0.7387], ["O", 0.4374, 0.6955, 0.8129], ["O", 0.0178, 0.5043, 0.713], ["O", 0.8347, 0.8613, 0.9242], ["O", 0.264, 0.213, 0.7899], ["Al", 0.1645, 0.1854, 0.939], ["Sr", 0.27, 0.8507, 0.7921], ["Al", 0.8157, 0.0075, 0.939], ["O", 0.2382, 0.4576, 0.7711], ["O", 0.6371, 0.8162, 0.6315], ["Al", 0.6522, 0.8583, 0.7692], ["O", 0.6148, 0.0753, 0.7101], ["O", 0.195, 0.3384, 0.964], ["Sr", 0.768, 0.3354, 0.8596], ["O", 0.7843, 0.5099, 0.8217], ["O", 0.4979, 0.9829, 0.634], ["Al", 0.652, 0.928, 0.7051], ["Al", 0.8844, 0.1133, 0.81], ["Al", 0.8168, 0.4867, 0.6457], ["Sr", 0.2059, 0.4965, 0.8222], ["Sr", 0.1332, 0.478, 0.6675], ["O", 0.3533, 0.8703, 0.9213], ["O", 0.5691, 0.5997, 0.7176], ["Al", 0.5483, 0.8594, 0.8278], ["Al", 0.4127, 0.1292, 0.8477], ["O", 0.8952, 0.3399, 0.9117], ["Al", 0.543, 0.0521, 0.7461], ["O", 0.2384, 0.0057, 0.8335], ["O", 0.1197, 0.3052, 0.8711], ["Sr", 0.3674, 0.6132, 0.733], ["O", 0.1342, 0.196, 0.7333], ["Al", 0.0643, 0.8885, 0.6614], ["O", 0.8219, 0.6435, 0.6314], ["Al", 0.4947, 0.8543, 0.9417], ["O", 0.8386, 0.1647, 0.9647], ["Al", 0.4539, 0.666, 0.8861], ["O", 0.0087, 0.0146, 0.9658], ["O", 0.9936, 0.4824, 0.9642], ["Sr", 0.0568, 0.9992, 0.8735], ["Al", 0.9031, 0.5763, 0.7059], ["O", 0.3469, 0.1531, 0.9638], ["Al", 0.1328, 0.0394, 0.8071], ["O", 0.4068, 0.0843, 0.7587], ["Al", 0.8505, 0.3251, 0.948], ["Sr", 0.8722, 0.4641, 0.7788], ["O", 0.177, 0.0305, 0.9247], ["Al", 0.4376, 0.2365, 0.7795], ["O", 0.1504, 0.0305, 0.6863], ["O", 0.6867, 0.1829, 0.7674], ["O", 0.5217, 0.2315, 0.8149], ["O", 0.0792, 0.9078, 0.7808], ["Al", 0.301, 0.9745, 0.9436], ["Sr", 0.9718, 0.8976, 0.7354], ["O", 0.5419, 0.8397, 0.8675], ["O", 0.811, 0.2296, 0.8188], ["Al", 0.1674, 0.1958, 0.6965], ["Al", 0.8715, 0.6609, 0.8884], ["O", 0.9549, 0.5674, 0.8721], ["Al", 0.1637, 0.2733, 0.7679], ["O", 0.7645, 0.4544, 0.6817], ["O", 0.6929, 0.3257, 0.9621], ["O", 0.7555, 0.9477, 0.7377], ["O", 0.3574, 0.669, 0.9629], ["O", 0.0071, 0.0698, 0.826], ["Al", 0.3622, 0.5197, 0.9385], ["O", 0.9853, 0.9837, 0.6356], ["O", 0.7118, 0.9455, 0.8045], ["Sr", 0.5235, 0.3035, 0.9185], ["O", 0.289, 0.5617, 0.906], ["Al", 0.6925, 0.6805, 0.9353], ["O", 0.3337, 0.6717, 0.6329], ["O", 0.3677, 0.2424, 0.8691], ["O", 0.8348, 0.7004, 0.9638], ["O", 0.0227, 0.2148, 0.6815], ["Sr", 0.5265, 0.1788, 0.6704], ["Al", 0.6504, 0.5705, 0.747], ["Sr", 0.8997, 0.2244, 0.7292], ["O", 0.3442, 0.1872, 0.6327], ["O", 0.4917, 0.491, 0.6319], ["Al", 0.6337, 0.1501, 0.8044], ["O", 0.5589, 0.4102, 0.7678], ["Al", 0.9064, 0.0768, 0.6573], ["O", 0.4926, 0.7965, 0.6858], ["Sr", 0.1166, 0.6242, 0.9182], ["O", 0.8406, 0.1559, 0.6329], ["O", 0.8058, 0.1199, 0.873], ["Sr", 0.6709, 0.6673, 0.6711], ["Al", 0.9622, 0.2379, 0.8925], ["O", 0.6642, 0.7024, 0.7723], ["O", 0.5371, 0.6919, 0.9214], ["O", 0.3235, 0.3462, 0.683], ["Al", 0.9975, 0.866, 0.9413], ["O", 0.9621, 0.7441, 0.6863], ["O", 0.9818, 0.2022, 0.7786], ["Al", 0.4893, 0.8221, 0.6482], ["O", 0.317, 0.3427, 0.9189], ["O", 0.7067, 0.5627, 0.9084], ["Al", 0.302, 0.3595, 0.8794], ["O", 0.4689, 0.9788, 0.9665], ["Sr", 0.5864, 0.5566, 0.8168], ["Al", 0.624, 0.0186, 0.8846], ["O", 0.9762, 0.4936, 0.6323], ["O", 0.9929, 0.1435, 0.9207], ["O", 0.5152, 0.5218, 0.9618], ["O", 0.5364, 0.1218, 0.8756], ["O", 0.0775, 0.6324, 0.814], ["O", 0.6664, 0.8631, 0.9654], ["O", 0.0071, 0.7654, 0.9126], ["Al", 0.9489, 0.6416, 0.8367], ["O", 0.7864, 0.9454, 0.681], ["O", 0.5004, 0.9908, 0.8215], ["O", 0.1834, 0.3378, 0.6309]]}, "definitions": "The barrier for holes is the channel's valence edge less the insulator's, and that for electrons is the insulator's conduction edge less the channel's. By our own rule, the glass's valence edge passes over one filled level for every 20 anions, which in oxides usually puts it 0.2 to 0.7 eV under the highest, and with nitrogen can put it further. Its conduction edge passes over up to as many empty levels that are spread over fewer than ten atoms.", "run_times": ["r²SCAN and HSE06 on the channel's crystal (8 atoms): 8 s on 16 vCPUs (Intel Xeon).", "melt, quench and vibrations of the glass with PET-MAD, 6 runs (115 atoms): 1,090 to 1,220 s each on 4 vCPUs (Intel Xeon).", "r²SCAN relaxation of the glass in the DFT code, 6 runs (115 atoms): 148 to 572 s each on 16 vCPUs (Intel Xeon).", "levels of the glass in the DFT code, once with HSE06 and twice with dielectric-dependent PBE0, 6 runs (115 atoms): 304 to 1,011 s each on 16 vCPUs (Intel Xeon).", "melt and quench of the insulator on the channel with PET-MAD, 10 runs (288 atoms): 1,109 to 3,029 s each on 16 vCPUs (AMD EPYC, Intel Xeon).", "r²SCAN relaxation of the stack in the DFT code, 10 runs (384 atoms): 246 to 637 s each on 16 vCPUs (Intel Xeon)."]}